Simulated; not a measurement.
{"material": "amorphous Lu₀.₇Hf₀.₃O₁.₆₅ on Si", "family": "amorphous insulators on silicon, germanium and other cubic channels", "design": {"channel": "Si", "host": "Lu", "guest": "Hf", "share": 0.3, "nitrogen": 0}, "what": "one periodic stack of partly crystallised Lu₀.₇Hf₀.₃O₁.₆₅ and Si(001), with two interfaces", "formula": "Hf12Lu28O82Si88", "method": "A stack is periodic, with two abrupt interfaces on Si(001), and has no native oxide, interlayer, hydrogen or fixed charge. The insulator has just enough extra anions to take the electrons of the faces' cut bonds. The insulator was melted and quenched between the faces by the learned potential PET-MAD, with every mass set to 25 u, under restraints that keep the channel whole, its back bonds free of anions, the anions apart and the film unpolarised. Then r²SCAN relaxed it for up to about eight steps at one k-point, with the channel's inner planes held, and lined up the two sides by the potentials at their atoms. The insulator's edges are medians over 6 cells of the glass alone, which PET-MAD quenched and r²SCAN relaxed. They are from PBE0 with 1/ε∞ of exact exchange, in one snapshot of PET-MAD's zero-point and 300 K vibrations. The channel's edges are HSE06's at r²SCAN's lattice, with the valence edge raised as spin–orbit coupling raises r²SCAN's. The code is our DFT code, but for the channel's lattice and spin–orbit shift and the glass's ε∞, which are VASP's.", "check_against_measurements": {"summary": "This method failed its check, against internal photoemission from one group on 12 channels and photoemission from seven groups on silicon. Between channels, a change in the insulator's conduction edge over the channel's valence edge was 0.68 eV off (root mean square), where 0.5 was allowed and predicting no change gives 0.70. A change of insulator was 0.69 eV off for electrons, against 0.64, and 0.87 for holes, against 0.92. Without silica, both were about twice as far off as predicting no change. Against internal photoemission, the conduction edges of insulators other than silica lay 0.5 eV too low on silicon, on average, and 0.5 eV too high on germanium. Barriers for holes were 0.7 eV too high on average, and Al₂O₃'s and HfO₂'s on silicon 0.9 to 2.3 eV too high. Nine of the alloy channels weren't compared, SiGe among them. The channel's gap, which the barrier for electrons subtracts, is unchecked, as are the density, the permittivity and the bonds.", "properties": {}}, "caveats": ["The potential feels no long-range field, and it sets where the ions near the interface end up, and so the interface's dipole. Melting eight pairs again in r²SCAN moved their mean barriers by up to 0.7 eV, and the standard errors leave that out.", "A stack has a gap if r²SCAN gives it over 0.3 eV at its one k-point. The others are averaged in, and the mean is unsound if they are the majority.", "By our own rule, a cell is partly crystallised if its cations' strongest Bragg peak is over half a perfect crystal's. Glassy ones have 0.15 to 0.4 of it, and some lie between.", "The hybrid's gaps of these glasses can miss those of real films by about 2 eV either way. Silica's is 9.9 eV against a measured 8.9 (Afanas'ev and Stesmans, 2000)."], "against_photoemission": "This very pair wasn't compared. In the check's Lu₂O₃ on Si, the insulator's conduction edge over the channel's valence edge is 0.32 eV below one group's measured value, and the barrier for holes is 0.57 eV above what follows from that group's gap of the insulator. This design may miss by another amount.", "this_stack": {"electron_barrier_ev": 1.628, "hole_barrier_ev": 3.043, "r2scan_gap_at_one_k_point_ev": 1.228}, "mean_of_all_stacks": {"electron_barrier_ev": 1.542, "hole_barrier_ev": 3.132, "percent_with_a_gap": 100.0}, "partly_crystallised": true, "strongest_bragg_peak_of_the_cations": 0.606, "mean_atom_of_the_channel_faces": {"bonds_to_insulator_anions": 2.0, "bonds_to_insulator_cations": 0.0, "bonds_along_the_face": 0.0, "share_with_under_four_bonds": 0.0}, "largest_force_left_ev_angstrom": 0.082, "quench_ps": 13.8, "structure_from_learned_potential": {"lattice_angstrom": [[10.88, 0.0, 0.0], [0.0, 10.88, 0.0], [0.0, 0.0, 29.515]], "sites_fractional": [["Si", 0.9773, 0.9876, 0.459], ["Si", 0.2687, 0.2858, 0.4633], ["Si", 0.9815, 0.4881, 0.4596], ["Si", 0.2677, 0.7833, 0.4656], ["Si", 0.4831, 0.9871, 0.4626], ["Si", 0.7684, 0.2818, 0.4644], ["Si", 0.4832, 0.4914, 0.4609], ["Si", 0.764, 0.7786, 0.462], ["Si", 0.1227, 0.3782, 0.4145], ["Si", 0.3733, 0.1323, 0.4186], ["Si", 0.1227, 0.8773, 0.4159], ["Si", 0.3696, 0.6329, 0.4179], ["Si", 0.6235, 0.3791, 0.4159], ["Si", 0.8688, 0.1324, 0.4163], ["Si", 0.6215, 0.8798, 0.4149], ["Si", 0.8699, 0.6302, 0.4162], ["Si", 0.0006, 0.2488, 0.3691], ["Si", 0.2497, 0.0047, 0.3704], ["Si", 0.001, 0.749, 0.3695], ["Si", 0.2492, 0.5049, 0.3696], ["Si", 0.5012, 0.2496, 0.37], ["Si", 0.748, 0.0043, 0.3691], ["Si", 0.4996, 0.7494, 0.3696], ["Si", 0.7481, 0.5034, 0.3692], ["Si", 0.125, 0.125, 0.3225], ["Si", 0.375, 0.375, 0.3225], ["Si", 0.125, 0.625, 0.3225], ["Si", 0.375, 0.875, 0.3225], ["Si", 0.625, 0.125, 0.3225], ["Si", 0.875, 0.375, 0.3225], ["Si", 0.625, 0.625, 0.3225], ["Si", 0.875, 0.875, 0.3225], ["Si", 0.0, 0.0, 0.2765], ["Si", 0.25, 0.25, 0.2765], ["Si", 0.0, 0.5, 0.2765], ["Si", 0.25, 0.75, 0.2765], ["Si", 0.5, 0.0, 0.2765], ["Si", 0.75, 0.25, 0.2765], ["Si", 0.5, 0.5, 0.2765], ["Si", 0.75, 0.75, 0.2765], ["Si", 0.125, 0.375, 0.2304], ["Si", 0.375, 0.125, 0.2304], ["Si", 0.125, 0.875, 0.2304], ["Si", 0.375, 0.625, 0.2304], ["Si", 0.625, 0.375, 0.2304], ["Si", 0.875, 0.125, 0.2304], ["Si", 0.625, 0.875, 0.2304], ["Si", 0.875, 0.625, 0.2304], ["Si", 0.0, 0.25, 0.1843], ["Si", 0.25, 0.0, 0.1843], ["Si", 0.0, 0.75, 0.1843], ["Si", 0.25, 0.5, 0.1843], ["Si", 0.5, 0.25, 0.1843], ["Si", 0.75, 0.0, 0.1843], ["Si", 0.5, 0.75, 0.1843], ["Si", 0.75, 0.5, 0.1843], ["Si", 0.125, 0.125, 0.1382], ["Si", 0.375, 0.375, 0.1382], ["Si", 0.125, 0.625, 0.1382], ["Si", 0.375, 0.875, 0.1382], ["Si", 0.625, 0.125, 0.1382], ["Si", 0.875, 0.375, 0.1382], ["Si", 0.625, 0.625, 0.1382], ["Si", 0.875, 0.875, 0.1382], ["Si", 0.0003, 0.9931, 0.0938], ["Si", 0.2531, 0.2513, 0.0916], ["Si", 0.9975, 0.4999, 0.0922], ["Si", 0.2492, 0.7503, 0.0915], ["Si", 0.4992, 0.9976, 0.0913], ["Si", 0.7489, 0.2527, 0.0916], ["Si", 0.5017, 0.4947, 0.0895], ["Si", 0.7476, 0.7535, 0.0911], ["Si", 0.1197, 0.3715, 0.047], ["Si", 0.3793, 0.1254, 0.0447], ["Si", 0.1179, 0.8698, 0.0449], ["Si", 0.3669, 0.6182, 0.0458], ["Si", 0.6288, 0.3697, 0.0396], ["Si", 0.872, 0.1157, 0.0511], ["Si", 0.6161, 0.87, 0.0428], ["Si", 0.8768, 0.63, 0.046], ["Si", 0.0096, 0.2223, 0.0059], ["Si", 0.2222, 0.022, 0.0052], ["Si", 0.022, 0.72, 0.9952], ["Si", 0.227, 0.5075, 0.9998], ["Si", 0.5316, 0.2114, 0.994], ["Si", 0.7404, 0.0083, 0.0022], ["Si", 0.5009, 0.7238, 0.9975], ["Si", 0.7349, 0.5307, 0.9995], ["O", 0.7034, 0.0275, 0.6], ["O", 0.4392, 0.2726, 0.5879], ["Hf", 0.9136, 0.5907, 0.898], ["Hf", 0.0873, 0.7627, 0.822], ["O", 0.8181, 0.9474, 0.961], ["O", 0.9519, 0.7911, 0.5868], ["O", 0.9779, 0.4152, 0.8882], ["O", 0.9755, 0.2337, 0.8299], ["Lu", 0.5775, 0.6793, 0.7188], ["Hf", 0.902, 0.2505, 0.899], ["O", 0.5521, 0.5551, 0.5027], ["O", 0.1786, 0.0902, 0.7833], ["O", 0.4755, 0.251, 0.8509], ["O", 0.203, 0.5439, 0.6869], ["O", 0.4972, 0.4864, 0.8788], ["Lu", 0.5676, 0.9686, 0.7559], ["O", 0.6439, 0.1121, 0.9805], ["O", 0.4727, 0.5617, 0.6761], ["Lu", 0.0824, 0.6604, 0.5582], ["O", 0.8701, 0.886, 0.4793], ["Lu", 0.615, 0.3947, 0.8246], ["O", 0.668, 0.3677, 0.6895], ["Lu", 0.8084, 0.3971, 0.5615], ["O", 0.8644, 0.7629, 0.8675], ["O", 0.6134, 0.6204, 0.9868], ["O", 0.4615, 0.7689, 0.5932], ["Lu", 0.064, 0.9204, 0.6324], ["O", 0.1889, 0.039, 0.6861], ["O", 0.9436, 0.2862, 0.5916], ["O", 0.8755, 0.3885, 0.4817], ["O", 0.945, 0.0385, 0.5906], ["O", 0.2076, 0.7861, 0.6099], ["O", 0.4575, 0.7416, 0.9447], ["Lu", 0.3193, 0.154, 0.6353], ["O", 0.4216, 0.1076, 0.7457], ["Lu", 0.3442, 0.2273, 0.7976], ["O", 0.1922, 0.5282, 0.5924], ["Lu", 0.0506, 0.4185, 0.6334], ["Lu", 0.3049, 0.3909, 0.5602], ["O", 0.2776, 0.9449, 0.9633], ["Lu", 0.3249, 0.6355, 0.6304], ["O", 0.3752, 0.8876, 0.4807], ["Lu", 0.0785, 0.1609, 0.5591], ["O", 0.2124, 0.2572, 0.513], ["O", 0.2754, 0.7609, 0.861], ["O", 0.6893, 0.5377, 0.5961], ["Hf", 0.4154, 0.7265, 0.8175], ["O", 0.0543, 0.9188, 0.854], ["Hf", 0.569, 0.2404, 0.7212], ["O", 0.2849, 0.0378, 0.873], ["O", 0.6902, 0.818, 0.768], ["O", 0.4165, 0.8887, 0.7938], ["Hf", 0.9091, 0.9273, 0.9026], ["O", 0.2015, 0.0344, 0.5899], ["O", 0.2282, 0.3892, 0.7805], ["Hf", 0.7989, 0.1409, 0.8082], ["Hf", 0.7605, 0.6923, 0.8094], ["Hf", 0.5854, 0.6554, 0.5606], ["O", 0.7041, 0.5589, 0.7678], ["Lu", 0.8338, 0.411, 0.7263], ["O", 0.7205, 0.7722, 0.681], ["Lu", 0.3233, 0.896, 0.5662], ["O", 0.4414, 0.5286, 0.5843], ["O", 0.7155, 0.248, 0.514], ["O", 0.731, 0.284, 0.7728], ["O", 0.7986, 0.0458, 0.8725], ["O", 0.2223, 0.7564, 0.5168], ["Hf", 0.3527, 0.8932, 0.9061], ["Lu", 0.2913, 0.9462, 0.739], ["Lu", 0.8342, 0.1547, 0.6349], ["O", 0.5157, 0.9499, 0.8991], ["O", 0.4261, 0.2972, 0.6809], ["Lu", 0.5837, 0.8995, 0.6375], ["O", 0.9218, 0.5351, 0.6806], ["Lu", 0.3674, 0.3497, 0.9023], ["O", 0.6503, 0.0786, 0.7017], ["O", 0.1845, 0.7749, 0.7665], ["O", 0.9528, 0.276, 0.6901], ["Lu", 0.3533, 0.4645, 0.7259], ["O", 0.985, 0.4693, 0.7715], ["O", 0.4854, 0.3512, 0.7692], ["O", 0.0103, 0.0958, 0.9061], ["O", 0.0365, 0.0516, 0.5018], ["O", 0.9888, 0.7762, 0.6818], ["O", 0.1908, 0.2851, 0.6093], ["O", 0.4483, 0.0221, 0.6072], ["O", 0.9338, 0.7387, 0.7787], ["Lu", 0.8172, 0.907, 0.5578], ["O", 0.7896, 0.5334, 0.9472], ["Lu", 0.8418, 0.6701, 0.6311], ["O", 0.287, 0.4439, 0.9565], ["Lu", 0.0539, 0.6291, 0.7221], ["O", 0.5424, 0.0339, 0.5089], ["O", 0.0528, 0.5535, 0.4996], ["Lu", 0.8551, 0.8734, 0.7218], ["O", 0.8986, 0.0361, 0.7686], ["O", 0.4841, 0.2388, 0.943], ["O", 0.1218, 0.1282, 0.9904], ["O", 0.9224, 0.2731, 0.9652], ["O", 0.7609, 0.5519, 0.8604], ["Hf", 0.1295, 0.0989, 0.8507], ["Lu", 0.0361, 0.1246, 0.7235], ["O", 0.6939, 0.2824, 0.6036], ["Lu", 0.5818, 0.1512, 0.5645], ["O", 0.7358, 0.2717, 0.869], ["Lu", 0.5907, 0.1177, 0.8842], ["O", 0.6292, 0.0789, 0.8109], ["O", 0.0645, 0.5943, 0.8496], ["O", 0.4698, 0.8528, 0.7023], ["O", 0.2084, 0.2778, 0.8591], ["O", 0.9282, 0.0169, 0.6794], ["O", 0.6996, 0.7818, 0.5942], ["O", 0.376, 0.3913, 0.4812], ["O", 0.4254, 0.6162, 0.7661], ["O", 0.584, 0.7171, 0.8446], ["Hf", 0.08, 0.4071, 0.8227], ["O", 0.7087, 0.7454, 0.5113], ["Lu", 0.6033, 0.6197, 0.9073], ["Lu", 0.5512, 0.4075, 0.6301], ["O", 0.9405, 0.5351, 0.5887], ["O", 0.9718, 0.7448, 0.943], ["O", 0.1229, 0.6109, 0.985]]}, "structure_after_r2scan": {"lattice_angstrom": [[10.88, 0.0, 0.0], [0.0, 10.88, 0.0], [0.0, 0.0, 29.515]], "sites_fractional": [["Si", 0.9777, 0.9873, 0.4582], ["Si", 0.2705, 0.285, 0.4623], ["Si", 0.9819, 0.488, 0.4586], ["Si", 0.2694, 0.7811, 0.4641], ["Si", 0.4834, 0.9867, 0.4615], ["Si", 0.7699, 0.2804, 0.4635], ["Si", 0.4842, 0.4914, 0.4597], ["Si", 0.7653, 0.7774, 0.461], ["Si", 0.1233, 0.3776, 0.4144], ["Si", 0.3739, 0.132, 0.4181], ["Si", 0.1231, 0.8766, 0.4159], ["Si", 0.3704, 0.6321, 0.417], ["Si", 0.6244, 0.3781, 0.4157], ["Si", 0.8696, 0.1319, 0.4158], ["Si", 0.6222, 0.8792, 0.4147], ["Si", 0.8705, 0.6298, 0.4156], ["Si", 0.0009, 0.2488, 0.3687], ["Si", 0.2498, 0.0039, 0.3701], ["Si", 0.0013, 0.749, 0.369], ["Si", 0.2494, 0.5041, 0.3691], ["Si", 0.5015, 0.2496, 0.3694], ["Si", 0.7484, 0.0038, 0.3687], ["Si", 0.5001, 0.7494, 0.369], ["Si", 0.7485, 0.5028, 0.3688], ["Si", 0.125, 0.125, 0.3225], ["Si", 0.375, 0.375, 0.3225], ["Si", 0.125, 0.625, 0.3225], ["Si", 0.375, 0.875, 0.3225], ["Si", 0.625, 0.125, 0.3225], ["Si", 0.875, 0.375, 0.3225], ["Si", 0.625, 0.625, 0.3225], ["Si", 0.875, 0.875, 0.3225], ["Si", 0.0, 0.0, 0.2765], ["Si", 0.25, 0.25, 0.2765], ["Si", 0.0, 0.5, 0.2765], ["Si", 0.25, 0.75, 0.2765], ["Si", 0.5, 0.0, 0.2765], ["Si", 0.75, 0.25, 0.2765], ["Si", 0.5, 0.5, 0.2765], ["Si", 0.75, 0.75, 0.2765], ["Si", 0.125, 0.375, 0.2304], ["Si", 0.375, 0.125, 0.2304], ["Si", 0.125, 0.875, 0.2304], ["Si", 0.375, 0.625, 0.2304], ["Si", 0.625, 0.375, 0.2304], ["Si", 0.875, 0.125, 0.2304], ["Si", 0.625, 0.875, 0.2304], ["Si", 0.875, 0.625, 0.2304], ["Si", 0.0, 0.25, 0.1843], ["Si", 0.25, 0.0, 0.1843], ["Si", 0.0, 0.75, 0.1843], ["Si", 0.25, 0.5, 0.1843], ["Si", 0.5, 0.25, 0.1843], ["Si", 0.75, 0.0, 0.1843], ["Si", 0.5, 0.75, 0.1843], ["Si", 0.75, 0.5, 0.1843], ["Si", 0.125, 0.125, 0.1382], ["Si", 0.375, 0.375, 0.1382], ["Si", 0.125, 0.625, 0.1382], ["Si", 0.375, 0.875, 0.1382], ["Si", 0.625, 0.125, 0.1382], ["Si", 0.875, 0.375, 0.1382], ["Si", 0.625, 0.625, 0.1382], ["Si", 0.875, 0.875, 0.1382], ["Si", 0.003, 0.9908, 0.0937], ["Si", 0.2561, 0.2489, 0.0913], ["Si", 0.0011, 0.4977, 0.0924], ["Si", 0.2523, 0.748, 0.0916], ["Si", 0.5015, 0.9962, 0.091], ["Si", 0.7516, 0.2502, 0.0921], ["Si", 0.504, 0.494, 0.0895], ["Si", 0.7495, 0.7525, 0.0912], ["Si", 0.1246, 0.3708, 0.0467], ["Si", 0.3844, 0.1243, 0.0436], ["Si", 0.1244, 0.869, 0.0446], ["Si", 0.3714, 0.6179, 0.0451], ["Si", 0.6347, 0.3695, 0.0399], ["Si", 0.8754, 0.1147, 0.0514], ["Si", 0.621, 0.8699, 0.0422], ["Si", 0.8824, 0.6306, 0.0467], ["Si", 0.0149, 0.2199, 0.0069], ["Si", 0.2286, 0.0202, 0.0039], ["Si", 0.0293, 0.7183, 0.9963], ["Si", 0.2328, 0.5058, 0.9994], ["Si", 0.5402, 0.2119, 0.9947], ["Si", 0.7471, 0.0076, 0.0017], ["Si", 0.5089, 0.7218, 0.9973], ["Si", 0.7433, 0.5298, 0.0005], ["O", 0.7195, 0.0144, 0.5997], ["O", 0.4555, 0.261, 0.5885], ["Hf", 0.9283, 0.5837, 0.8993], ["Hf", 0.1058, 0.7549, 0.8233], ["O", 0.8275, 0.9477, 0.9609], ["O", 0.9685, 0.7782, 0.5875], ["O", 0.9891, 0.4077, 0.8887], ["O", 0.9924, 0.2249, 0.83], ["Lu", 0.5931, 0.6695, 0.7205], ["Hf", 0.9162, 0.2405, 0.8993], ["O", 0.5524, 0.5554, 0.5017], ["O", 0.192, 0.0807, 0.7829], ["O", 0.4936, 0.2511, 0.8524], ["O", 0.2196, 0.5323, 0.6875], ["O", 0.5038, 0.4939, 0.8753], ["Lu", 0.5845, 0.9592, 0.7584], ["O", 0.6519, 0.1126, 0.9791], ["O", 0.4902, 0.5512, 0.6772], ["Lu", 0.0975, 0.6483, 0.5588], ["O", 0.8705, 0.8853, 0.4783], ["Lu", 0.6323, 0.3917, 0.8243], ["O", 0.6846, 0.356, 0.69], ["Lu", 0.8252, 0.3841, 0.5617], ["O", 0.8814, 0.7571, 0.8679], ["O", 0.6214, 0.6182, 0.9863], ["O", 0.4773, 0.7581, 0.5934], ["Lu", 0.0821, 0.9076, 0.6332], ["O", 0.2074, 0.0272, 0.6863], ["O", 0.9597, 0.273, 0.5928], ["O", 0.8764, 0.3876, 0.4808], ["O", 0.9618, 0.0251, 0.5919], ["O", 0.2252, 0.7741, 0.6095], ["O", 0.468, 0.7405, 0.944], ["Lu", 0.3352, 0.141, 0.6364], ["O", 0.4374, 0.0965, 0.7479], ["Lu", 0.3613, 0.217, 0.8001], ["O", 0.2087, 0.5156, 0.5925], ["Lu", 0.0671, 0.4062, 0.6347], ["Lu", 0.3217, 0.3784, 0.5603], ["O", 0.2783, 0.9489, 0.9593], ["Lu", 0.341, 0.6234, 0.6309], ["O", 0.3758, 0.8865, 0.4791], ["Lu", 0.0931, 0.1493, 0.5598], ["O", 0.2183, 0.2524, 0.5125], ["O", 0.2904, 0.7553, 0.8611], ["O", 0.7057, 0.5246, 0.5943], ["Hf", 0.4342, 0.7104, 0.8206], ["O", 0.0706, 0.9117, 0.8543], ["Hf", 0.5854, 0.2303, 0.7221], ["O", 0.3075, 0.0335, 0.8674], ["O", 0.7088, 0.8093, 0.7683], ["O", 0.4354, 0.8697, 0.7941], ["Hf", 0.9267, 0.9219, 0.9043], ["O", 0.2185, 0.0223, 0.5893], ["O", 0.244, 0.3795, 0.7814], ["Hf", 0.8137, 0.1324, 0.8095], ["Hf", 0.7793, 0.686, 0.8104], ["Hf", 0.5995, 0.6446, 0.5603], ["O", 0.7199, 0.5496, 0.7692], ["Lu", 0.8498, 0.4008, 0.7272], ["O", 0.7367, 0.7593, 0.6815], ["Lu", 0.3405, 0.885, 0.5652], ["O", 0.4574, 0.5168, 0.5849], ["O", 0.7212, 0.2426, 0.5136], ["O", 0.7452, 0.2745, 0.7735], ["O", 0.818, 0.0476, 0.8749], ["O", 0.2294, 0.7503, 0.5159], ["Hf", 0.3674, 0.8925, 0.9056], ["Lu", 0.3078, 0.9351, 0.7407], ["Lu", 0.8499, 0.1412, 0.6358], ["O", 0.5299, 0.9519, 0.9022], ["O", 0.4422, 0.2855, 0.6814], ["Lu", 0.5991, 0.8862, 0.638], ["O", 0.9385, 0.5239, 0.6816], ["Lu", 0.3794, 0.3529, 0.9018], ["O", 0.6664, 0.068, 0.7028], ["O", 0.1978, 0.7659, 0.7665], ["O", 0.9695, 0.2649, 0.6914], ["Lu", 0.3701, 0.4527, 0.7271], ["O", 0.0006, 0.4598, 0.7723], ["O", 0.5011, 0.341, 0.7697], ["O", 0.0297, 0.0879, 0.907], ["O", 0.0344, 0.0487, 0.5022], ["O", 0.0057, 0.7637, 0.6821], ["O", 0.2074, 0.2724, 0.6099], ["O", 0.4645, 0.0105, 0.6076], ["O", 0.951, 0.7292, 0.7792], ["Lu", 0.835, 0.8947, 0.5579], ["O", 0.8002, 0.5307, 0.9481], ["Lu", 0.8576, 0.6574, 0.6315], ["O", 0.2941, 0.446, 0.9553], ["Lu", 0.0708, 0.6185, 0.7237], ["O", 0.5397, 0.0308, 0.5088], ["O", 0.0517, 0.5529, 0.4993], ["Lu", 0.8719, 0.8609, 0.7226], ["O", 0.9112, 0.0273, 0.7692], ["O", 0.4952, 0.2443, 0.9435], ["O", 0.1269, 0.1266, 0.9907], ["O", 0.9296, 0.2671, 0.965], ["O", 0.7761, 0.5461, 0.8611], ["Hf", 0.1451, 0.0908, 0.8509], ["Lu", 0.0523, 0.1131, 0.7247], ["O", 0.7106, 0.2695, 0.6041], ["Lu", 0.5961, 0.1388, 0.565], ["O", 0.7514, 0.2699, 0.8686], ["Lu", 0.6072, 0.1191, 0.8874], ["O", 0.6453, 0.0686, 0.8136], ["O", 0.0806, 0.5861, 0.8503], ["O", 0.4875, 0.843, 0.7033], ["O", 0.2233, 0.2716, 0.8601], ["O", 0.9465, 0.0045, 0.6804], ["O", 0.7162, 0.7689, 0.5942], ["O", 0.3773, 0.391, 0.4803], ["O", 0.4428, 0.6034, 0.7682], ["O", 0.6047, 0.7166, 0.8458], ["Hf", 0.0941, 0.3989, 0.8241], ["O", 0.7145, 0.7402, 0.5107], ["Lu", 0.6184, 0.6155, 0.9077], ["Lu", 0.5684, 0.3955, 0.6304], ["O", 0.9574, 0.5212, 0.5898], ["O", 0.9816, 0.7467, 0.9438], ["O", 0.1261, 0.6067, 0.9839]]}, "definitions": "The barrier for holes is the channel's valence edge less the insulator's, and that for electrons is the insulator's conduction edge less the channel's. By our own rule, the glass's valence edge passes over one filled level for every 20 anions, which in oxides usually puts it 0.2 to 0.7 eV under the highest, and with nitrogen can put it further. Its conduction edge passes over up to as many empty levels that are spread over fewer than ten atoms.", "run_times": ["r²SCAN and HSE06 on the channel's crystal in our DFT code (8 atoms): 26 s on 16 vCPUs (Intel Xeon).", "melt, quench and vibrations of the glass with PET-MAD, 6 runs (98 atoms): 1,496 to 2,487 s each on 4 vCPUs (AMD EPYC, Intel Xeon).", "r²SCAN relaxation of the glass in our DFT code, 6 runs (98 atoms): 164 to 827 s each on 16 vCPUs (AMD EPYC, Intel Xeon).", "levels of the glass in our DFT code, once with HSE06 and twice with dielectric-dependent PBE0, 6 runs (98 atoms): 479 to 1,295 s each on 16 vCPUs (AMD EPYC, Intel Xeon).", "melt and quench of the insulator on the channel with PET-MAD, 10 runs (210 atoms): 460 to 1,315 s each on 16 vCPUs (AMD EPYC, Intel Xeon).", "r²SCAN relaxation of the stack in our DFT code, 10 runs (210 atoms): 131 to 316 s each on 16 vCPUs (AMD EPYC, Intel Xeon)."]}